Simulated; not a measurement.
{"formula": "C7H6N2O8", "space_group": "C2", "property": "orbital make-up of the electronic states", "method": {"name": "r²SCAN+rVV10, with Löwdin's projections of the states", "program": "our DFT code", "known_error": "In our tests on 61 crystals, our DFT code and VASP agreed within 0.05 eV on a centre and 1 point on a share nine times in ten, but another choice of orbitals often changes a share by 10 to 60% of itself, and typically moves a centre by 0.1 eV, or by 0.3 for an early metal's d and 0.7 for a metal's p."}, "notes": ["Our DFT code projects the states on free atoms' orbitals, made orthogonal by Löwdin's method, and our own script averages over energy, so counts and shares are approximate.", "A shell's centre is the mean energy of the middle 80% of its filled states, over all its element's atoms, and its marks are the means around their 10% and 90% points. Its count includes its share of the bonds, so a formally empty shell has one too.", "What a shell has below the lowest energy that is counted, as in the 2s bands of N, O and F, is left out, so its count can be short.", "Energies are from the valence-band top, and states are counted down to −12 eV. A shell may have gaps between its marks, so its centre is a mean and needn't be a level. Weight in a distant band can pull a mark far out, and the centre too.", "The shares of the highest filled and the lowest empty state are means over any states that are degenerate with them. Those within 0.3 eV can differ, since a flatter band nearby can outweigh that state.", "The rest of the states lies in shells that aren't named, such as most elements' outer s, or in no orbital, as between the atoms.", "The remaining notes are on the crystal's structure and ground state.", "In a crystal of molecules, the gap in r²SCAN+rVV10 was typically 35 to 45% narrower than by G₀W₀ in our tests."], "values": {"filled_shells": {"C 2p": {"electrons_per_atom": 2.4, "centre_eV": -5.19, "lower_mark_eV": -9.5, "upper_mark_eV": -1.0}, "H 1s": {"electrons_per_atom": 0.5, "centre_eV": -6.86, "lower_mark_eV": -9.9, "upper_mark_eV": -3.9}, "O 2p": {"electrons_per_atom": 4.5, "centre_eV": -3.78, "lower_mark_eV": -8.3, "upper_mark_eV": -1.1}, "N 2p": {"electrons_per_atom": 1.8, "centre_eV": -7.66, "lower_mark_eV": -8.4, "upper_mark_eV": -6.3}}, "shares_within_0.3_eV_of_the_valence_band_top_percent": {"C 2p": 58, "O 2p": 40, "the rest": 1}, "shares_within_0.3_eV_of_the_conduction_band_bottom_percent": {"O 2p": 44, "C 2p": 27, "N 2p": 26, "the rest": 3}, "shares_of_the_highest_filled_state_percent": {"C 2p": 58, "O 2p": 40, "the rest": 1}, "shares_of_the_lowest_empty_state_percent": {"O 2p": 42, "C 2p": 30, "N 2p": 25, "the rest": 3}}, "structure": {"cell": {"a": 15.875, "b": 5.727, "c": 12.238, "beta": 128.65}, "sites": [["C", "4c", 0.0234, 0, 0.2459], ["C", "4c", 0.0372, 0.8676, 0.3507], ["C", "4c", 0.0712, 0.9385, 0.1862], ["C", "4c", 0.0976, 0.6652, 0.393], ["C", "4c", 0.1299, 0.7349, 0.2265], ["C", "4c", 0.1449, 0.591, 0.332], ["C", "4c", 0.1738, 0.6572, 0.1561], ["H", "4c", 0.0017, 0.9209, 0.3985], ["H", "4c", 0.0622, 0.0493, 0.1081], ["H", "4c", 0.1706, 0.5455, 0.8522], ["H", "4c", 0.1798, 0.7323, 0.0039], ["H", "4c", 0.2277, 0.392, 0.3132], ["H", "4c", 0.2338, 0.7821, 0.8854], ["O", "4c", 0.0474, 0.3281, 0.8917], ["O", "4c", 0.0886, 0.2588, 0.7561], ["O", "4c", 0.1177, 0.6473, 0.5956], ["O", "4c", 0.133, 0.3254, 0.5162], ["O", "4c", 0.1527, 0.7934, 0.0578], ["O", "4c", 0.2131, 0.6652, 0.9229], ["O", "4c", 0.2029, 0.4004, 0.3725], ["O", "4c", 0.2248, 0.4706, 0.1906], ["N", "4c", 0.0418, 0.2085, 0.804], ["N", "4c", 0.117, 0.5357, 0.5091]], "relaxed_in": "r²SCAN+rVV10", "starting_structure": "a measured one from the Crystallography Open Database"}, "ground_state": {"method": "r²SCAN+rVV10", "program": "our DFT code", "energy_above_hull_meV_per_atom": 425, "magnetic_order": "none"}, "notes_on_the_results": {"notes": ["The remaining notes are on the crystal's structure and ground state.", "Its volume ends 9% smaller than in the measured structure from which it began. The calculation leaves out thermal and zero-point expansion."]}, "run_times": {"this_property": ["Our DFT code, r²SCAN+rVV10 single point with density of states (46 atoms, 5×5×5 k-mesh, 11×11×11 k-mesh for the density of states): 4.6 min on 16 vCPUs (AMD EPYC)."]}}